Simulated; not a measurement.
{"formula": "NiRh2Se2", "space_group": "Ibam", "property": "plasma frequency and Fermi velocity", "method": {"name": "r²SCAN", "program": "The DFT code and BoltzTraP2 26.3.1", "known_error": "In our tests on 28 metals, its plasma frequencies missed the measured ones by 13% in the median and were mostly too high, most of all in the magnets Fe and FeSn, at 1.7 and 2.6 times the measured."}, "notes": ["BoltzTraP2 interpolated the bands from 258 irreducible k-points. The sums over the Fermi surface are at 300 K, without spin–orbit coupling. The plasma frequency is Drude's, unscreened. All electrons are taken to have one mean free path λ, which isn't calculated. Correlations that make electrons heavier are left out."], "values": {"plasma_frequency_eV": 2.54, "rms_fermi_velocity_1e5_m_per_s": 3.18, "resistivity_times_mean_free_path_1e-16_ohm_m2": 26.2, "lowest_plasma_frequency_eV": 2.01, "highest_plasma_frequency_eV": 2.89, "resistivity_times_mean_free_path_along_best_axis_1e-16_ohm_m2": 20.5, "resistivity_times_mean_free_path_along_worst_axis_1e-16_ohm_m2": 39.5}, "structure": {"cell": {"a": 6.013, "b": 10.298, "c": 4.861}, "sites": [["Ni", "4a", 0, 0, 0.25], ["Rh", "8j", 0.1249, 0.385, 0], ["Se", "8j", 0.2305, 0.1454, 0]], "relaxed_in": "r²SCAN", "starting_structure": "a calculated one from the Alexandria database"}, "ground_state": {"method": "r²SCAN", "program": "dft", "energy_above_hull_meV_per_atom": 72, "magnetic_order": "none"}, "notes_on_the_results": {"notes": ["The plasma frequency is 2.89 eV along c, 2.64 along b and 2.01 along a, with a root mean square of 2.54. On their own k-mesh, these sums have 0.37 states per eV and atom at the Fermi level.", "The resistivity times λ is 20.5 × 10⁻¹⁶ Ω m² along c, 24.8 along b and 39.5 along a, with a harmonic mean of 26.2."]}, "run_times": {"this_property": ["r²SCAN single point with band energies, 3 runs (10 atoms, 300 k-points): from 9 s (bands at 102 k-points) to 19 s (bands at 320 k-points) on 16 vCPUs (AMD EPYC), summing to 38 s.", "BoltzTraP2, band interpolation and Boltzmann transport, 2 runs (10 atoms, 6 bands): 4 s (102 irreducible k-points) and 4 s (258 irreducible k-points) on 4 vCPUs (Intel Xeon).", "Together these used 11 vCPU-minutes."]}}